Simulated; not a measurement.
{"formula": "Ba3FeUSe6", "space_group": "R-3c", "property": "orbital make-up of the electronic states", "method": {"name": "r²SCAN+rVV10, with Löwdin's projections of the states", "program": "our DFT code", "known_error": "In our tests on 61 crystals, our DFT code and VASP agreed within 0.05 eV on a centre and 1 point on a share nine times in ten, but another choice of orbitals often changes a share by 10 to 60% of itself, and typically moves a centre by 0.1 eV, or by 0.3 for an early metal's d and 0.7 for a metal's p."}, "notes": ["Our DFT code projects the states on free atoms' orbitals, made orthogonal by Löwdin's method, and our own script averages over energy, so counts and shares are approximate.", "A shell's centre is the mean energy of the middle 80% of its filled states, over all its element's atoms, and its marks are the means around their 10% and 90% points. Its count includes its share of the bonds, so a formally empty shell has one too.", "Energies are from the valence-band top, and states are counted down to −12 eV, or −17 for Ba 5p, U 6d and Se 4p. A shell may have gaps between its marks, so its centre is a mean and needn't be a level. Weight in a distant band can pull a mark far out, and the centre too.", "In reality the 5f states of U are much changed by spin–orbit coupling and by correlation, which are left out, so their figures are only a rough guide.", "The shares of the highest filled and the lowest empty state are means over any states that are degenerate with them. Those within 0.3 eV can differ, since a flatter band nearby can outweigh that state.", "The rest of the states lies in shells that aren't named, such as most elements' outer s, or in no orbital, as between the atoms. Most metals' empty p shells aren't projected on, so their neighbours' counts and shares take in part of that weight.", "The empty d shell of Ba is projected on for the shares, and not for the counts.", "The d shells of Ba and U are wide enough to take in part of the neighbours' states, so their weight in the filled states can be too high.", "These states are calculated without spin–orbit coupling, which would split Ba 5p and Se 4p.", "The remaining notes are on the crystal's structure and ground state.", "A partly filled 5f shell has several states in r²SCAN, and a calculation can end in one that is up to 0.1 eV per atom above the lowest, with another gap and another ranking of the magnetic orders.", "The ground state's moments on uranium are the spins alone, without the orbital moments that spin–orbit coupling brings. The real moments on uranium, and their order, may be quite different, or they may vanish.", "r²SCAN puts the filled 5f levels of uranium too high and the empty ones too low, so the real gap may be much wider than r²SCAN's.", "r²SCAN+rVV10 can choose the wrong magnetic order, or give one to a crystal that really has none."], "caution": "The crystal's structure or ground state is in some doubt; see the notes after the results.", "values": {"filled_shells": {"Ba 5p": {"electrons_per_atom": 6.0, "centre_eV": -13.12, "lower_mark_eV": -13.8, "upper_mark_eV": -12.0}, "Fe 3d": {"electrons_per_atom": 6.3, "centre_eV": -3.39, "lower_mark_eV": -4.5, "upper_mark_eV": -0.5}, "U 6d": {"electrons_per_atom": 2.5, "centre_eV": null, "lower_mark_eV": null, "upper_mark_eV": -1.8}, "U 5f": {"electrons_per_atom": 2.9, "centre_eV": -0.66, "lower_mark_eV": -2.3, "upper_mark_eV": 0.0}, "Se 4p": {"electrons_per_atom": 5.0, "centre_eV": -2.51, "lower_mark_eV": -4.1, "upper_mark_eV": -1.2}}, "shares_within_0.3_eV_of_the_valence_band_top_percent": {"U 5f": 51, "Fe 3d": 33, "Se 4p": 9, "U 6d": 2, "Ba 5d": 2, "the rest": 2}, "shares_within_0.3_eV_of_the_conduction_band_bottom_percent": {"U 5f": 65, "Fe 3d": 19, "Se 4p": 10, "Ba 5d": 4, "U 6d": 1, "the rest": 2}, "shares_of_the_highest_filled_state_percent": {"U 5f": 82, "Se 4p": 14, "Ba 5d": 1, "U 6d": 1, "the rest": 2}, "shares_of_the_lowest_empty_state_percent": {"U 5f": 50, "Fe 3d": 32, "Ba 5d": 10, "Se 4p": 4, "U 6d": 1, "the rest": 3}}, "structure": {"cell": {"a": 12.524, "c": 13.899}, "sites": [["Ba", "18e", 0.3818, 0, 0.25], ["Fe", "6b", 0, 0, 0], ["U", "6a", 0, 0, 0.25], ["Se", "36f", 0.028, 0.1825, 0.3851]], "relaxed_in": "r²SCAN+rVV10", "starting_structure": "a calculated one from the Materials Project"}, "ground_state": {"method": "r²SCAN+rVV10", "program": "our DFT code", "energy_above_hull_meV_per_atom": 0, "magnetic_order": "antiferromagnetic"}, "notes_on_the_results": {"notes": ["Part of U 6d lies far down, among the s bands, which pull its lower mark down to −12.7 eV, and can pull its centre too, which comes out at −4.40 eV, so neither is given as a value.", "The highest energy at which Ba 5p holds most of the states is −12.70 eV, with no empty range between that and the next filled states.", "The remaining notes are on the crystal's structure and ground state.", "In its magnetic order, a distortion shifts atoms by up to 0.03 Å, which is averaged out in the structure that is given.", "The ground state's band edges weren't searched for again with spin–orbit coupling, so its gap with that may be too wide."]}, "run_times": {"this_property": ["Our DFT code, r²SCAN+rVV10 single point with density of states, 2 runs (44 atoms, 36 k-points, 175-point k-mesh for the density of states, spin-polarised): 9.5 to 11 min each on 16 vCPUs (AMD EPYC).", "Of these, the runs added for the analysis of the shells (methods run: r²SCAN+rVV10) used 2.5 vCPU-hours.", "Of these, the runs added for the analysis of the band edges (methods run: r²SCAN+rVV10) used 2.9 vCPU-hours.", "A calculation may also rest on runs that weren't added for it."]}}